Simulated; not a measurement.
{"material": "amorphous SmYO₃ on GaN", "family": "amorphous insulators on GaN and silicon carbide", "design": {"channel": "GaN", "host": "Sm", "guest": "Y", "share": 0.5, "nitrogen": 0}, "what": "one cell of amorphous SmYO₃", "formula": "Sm19Y19O57", "method": "Quenched from the melt with the learned potential PET-MAD, which also gave the vibrations, and relaxed with its cell in r²SCAN (our DFT code). The gap with vibrations is from one snapshot, so its difference from the gap at rest is noisy. A gap is at Γ. It passes over one filled level for every 20 anions, and up to as many empty ones that are spread over fewer than ten atoms. The optical permittivity is from r²SCAN in VASP.", "check_against_measurements": {"summary": "Barriers for holes were compared with 18 photoemission values from three groups, mostly of simple oxides on GaN. A change of insulator within one group's values was 0.63 eV off, against 1.03 eV for predicting no change, but among the metal oxides alone it was hardly better than predicting no change. Barriers for electrons failed the same check (1.6 eV off, no better than no change), and oxynitrides, the interface's own dipole and the other properties are unchecked.", "properties": {"barrier for holes": {"bar": "missed, with an error in a change of 0.63 eV, where 0.5 was allowed and predicting no change gives 1.03", "least_change_taken_as_resolved": "0.65 eV"}}, "failed": {"barrier for electrons": "an error in a change of 1.63 eV, against a bar of 0.50 and 1.60 for predicting no change"}}, "known_limit": "Against 12 measured cases on GaN and SiC, ten of this method's conduction edges were within about 0.8 eV, as often high as low. MgO's was about 3 eV too low, and that of an oxide of Al and Ti 1.5 eV too high. So a change in the barrier for electrons between insulators was no better than predicting none. Where our DFT code holds a lanthanide's 4f shell in the core, it uses pslibrary's PAW files with an added f projector. That projector was set by agreement with VASP, so a repeat in VASP isn't wholly independent.", "caveats": ["The learned potential treated Sm as Y. DFT has Sm with its 4f shell in the core, so the edges leave out any 4f levels.", "By our own rule, a cell is partly crystallised if its cations' strongest Bragg peak is over half a perfect crystal's. Glassy ones have 0.15 to 0.4 of it, and some lie between.", "The hybrid's gaps of these glasses can miss those of real films by about 2 eV either way. Silica's is 9.9 eV against a measured 8.9 (Afanas'ev and Stesmans, 2000), and MgO's barriers on GaN are 2.3 eV for holes and 0.1 for electrons, against a measured 1.2 and 2.8 (Supardan and colleagues, 2019)."], "quench_ps": 13.8, "partly_crystallised": false, "density_g_cm3": 5.737, "optical_permittivity_zz": 3.709, "gap_ev": {"r2scan": 3.531, "hse06": 4.469, "dielectric_dependent_pbe0": 5.368, "dielectric_dependent_pbe0_with_vibrations": 5.185}, "cations": {"Sm": {"anions_around": 6.158, "median_bond_angstrom": 2.341}, "Y": {"anions_around": 6.053, "median_bond_angstrom": 2.295}}, "largest_force_left_ev_angstrom": 0.043, "structure_from_learned_potential": {"lattice_angstrom": [[11.494, 0.0, 0.0], [0.0, 11.494, 0.0], [0.0, 0.0, 11.494]], "sites_fractional": [["O", 0.4079, 0.0564, 0.503], ["Sm", 0.58, 0.6682, 0.2934], ["O", 0.4605, 0.4752, 0.1788], ["O", 0.5148, 0.3756, 0.7324], ["Sm", 0.7347, 0.2116, 0.5435], ["O", 0.5266, 0.5585, 0.4358], ["O", 0.4838, 0.7432, 0.1411], ["O", 0.0171, 0.0698, 0.8809], ["O", 0.7047, 0.0835, 0.3919], ["O", 0.581, 0.3216, 0.4986], ["O", 0.6834, 0.8198, 0.338], ["O", 0.1316, 0.0256, 0.5992], ["O", 0.1954, 0.9206, 0.0904], ["Y", 0.865, 0.4867, 0.3274], ["Sm", 0.3848, 0.5982, 0.0551], ["Sm", 0.9381, 0.2469, 0.836], ["O", 0.2393, 0.6923, 0.1358], ["Y", 0.1862, 0.3983, 0.5048], ["O", 0.5868, 0.8786, 0.8337], ["O", 0.4173, 0.8027, 0.4105], ["Y", 0.0252, 0.1594, 0.5133], ["Sm", 0.8498, 0.1762, 0.2751], ["Sm", 0.2601, 0.9251, 0.5053], ["Y", 0.1457, 0.5913, 0.2662], ["O", 0.0751, 0.2845, 0.9687], ["Y", 0.8194, 0.9213, 0.4646], ["O", 0.8416, 0.8911, 0.8355], ["O", 0.2491, 0.6232, 0.8989], ["O", 0.4558, 0.9949, 0.2468], ["O", 0.9922, 0.6062, 0.6699], ["Y", 0.8586, 0.5074, 0.0457], ["Sm", 0.8561, 0.0058, 0.0072], ["O", 0.0059, 0.5805, 0.9347], ["Y", 0.6313, 0.4914, 0.5971], ["O", 0.7825, 0.1354, 0.869], ["O", 0.26, 0.1972, 0.1382], ["Y", 0.155, 0.4541, 0.9571], ["Y", 0.5943, 0.7598, 0.6918], ["O", 0.7337, 0.5844, 0.2187], ["O", 0.7709, 0.3514, 0.6796], ["O", 0.5047, 0.6293, 0.9093], ["O", 0.7831, 0.6762, 0.9899], ["Y", 0.0259, 0.7162, 0.492], ["Y", 0.0028, 0.951, 0.7273], ["O", 0.7628, 0.1314, 0.1238], ["O", 0.6106, 0.1549, 0.6903], ["Y", 0.4123, 0.3083, 0.0836], ["Sm", 0.5514, 0.9533, 0.4129], ["Y", 0.614, 0.7692, 0.9851], ["O", 0.8149, 0.373, 0.9193], ["O", 0.2089, 0.7565, 0.5878], ["Y", 0.3282, 0.1474, 0.3263], ["O", 0.4762, 0.6259, 0.6487], ["Sm", 0.054, 0.9345, 0.2597], ["Y", 0.3546, 0.6426, 0.5045], ["O", 0.2229, 0.9912, 0.3341], ["Sm", 0.8766, 0.7003, 0.812], ["O", 0.9065, 0.3545, 0.196], ["Sm", 0.4048, 0.5169, 0.791], ["Sm", 0.1477, 0.0897, 0.0175], ["O", 0.07, 0.8017, 0.8303], ["O", 0.2609, 0.5121, 0.6479], ["Sm", 0.7092, 0.0029, 0.7487], ["O", 0.0132, 0.1051, 0.149], ["Sm", 0.8249, 0.7608, 0.1915], ["Y", 0.6558, 0.2821, 0.8475], ["Sm", 0.5889, 0.0811, 0.1312], ["Sm", 0.0903, 0.2903, 0.1898], ["Sm", 0.1571, 0.6577, 0.7389], ["O", 0.2852, 0.513, 0.3852], ["O", 0.4828, 0.2352, 0.2484], ["O", 0.7014, 0.9085, 0.0852], ["O", 0.344, 0.418, 0.9457], ["Sm", 0.458, 0.2279, 0.6075], ["O", 0.9248, 0.8313, 0.5982], ["O", 0.1326, 0.2516, 0.3742], ["Y", 0.1041, 0.7576, 0.0127], ["O", 0.7253, 0.6344, 0.7156], ["O", 0.7827, 0.5297, 0.4894], ["O", 0.539, 0.2047, 0.9906], ["O", 0.3429, 0.293, 0.4705], ["Sm", 0.9129, 0.4485, 0.6004], ["O", 0.8737, 0.2946, 0.4404], ["O", 0.9612, 0.8605, 0.0992], ["O", 0.1787, 0.4491, 0.1396], ["O", 0.9658, 0.6078, 0.1931], ["Y", 0.3266, 0.848, 0.2247], ["O", 0.0353, 0.521, 0.4318], ["O", 0.949, 0.0448, 0.3776], ["Y", 0.4618, 0.3986, 0.3562], ["O", 0.6545, 0.9039, 0.5805], ["O", 0.927, 0.8078, 0.3501], ["O", 0.164, 0.7689, 0.3542], ["O", 0.0464, 0.3116, 0.6404], ["O", 0.8665, 0.0784, 0.6225]]}, "structure_after_r2scan": {"lattice_angstrom": [[11.781, 0.131, 0.07], [0.131, 11.658, 0.052], [0.07, 0.052, 11.504]], "sites_fractional": [["O", 0.406, 0.0565, 0.5068], ["Sm", 0.5863, 0.6629, 0.2987], ["O", 0.4611, 0.4646, 0.1772], ["O", 0.52, 0.3806, 0.7336], ["Sm", 0.73, 0.2115, 0.5406], ["O", 0.5161, 0.5497, 0.4353], ["O", 0.4864, 0.7416, 0.1451], ["O", 0.0186, 0.0734, 0.8779], ["O", 0.7062, 0.0786, 0.3891], ["O", 0.571, 0.3213, 0.4986], ["O", 0.6876, 0.8153, 0.3425], ["O", 0.125, 0.029, 0.6017], ["O", 0.201, 0.9187, 0.0884], ["Y", 0.87, 0.489, 0.3223], ["Sm", 0.3842, 0.5975, 0.0604], ["Sm", 0.942, 0.2539, 0.8333], ["O", 0.2402, 0.6975, 0.1441], ["Y", 0.1832, 0.3981, 0.5041], ["O", 0.5891, 0.8711, 0.8371], ["O", 0.4166, 0.7978, 0.4107], ["Y", 0.0201, 0.1621, 0.5145], ["Sm", 0.8529, 0.1781, 0.2713], ["Sm", 0.2592, 0.9246, 0.5118], ["Y", 0.1441, 0.5947, 0.2677], ["O", 0.0801, 0.2894, 0.9683], ["Y", 0.8227, 0.923, 0.4689], ["O", 0.8467, 0.8956, 0.8359], ["O", 0.2455, 0.6246, 0.9086], ["O", 0.4531, 0.9926, 0.2479], ["O", 0.9893, 0.6084, 0.6634], ["Y", 0.8613, 0.5091, 0.042], ["Sm", 0.8625, 0.0083, 0.0054], ["O", 0.0075, 0.5775, 0.9262], ["Y", 0.6242, 0.4897, 0.5918], ["O", 0.7846, 0.1421, 0.8654], ["O", 0.2632, 0.1974, 0.1398], ["Y", 0.1569, 0.4559, 0.9611], ["Y", 0.5935, 0.7556, 0.694], ["O", 0.7403, 0.5818, 0.2125], ["O", 0.7612, 0.3531, 0.6781], ["O", 0.5042, 0.6358, 0.9086], ["O", 0.7816, 0.6747, 0.9861], ["Y", 0.028, 0.7176, 0.4936], ["Y", 0.0008, 0.9531, 0.7277], ["O", 0.7618, 0.1315, 0.1214], ["O", 0.6077, 0.1587, 0.6932], ["Y", 0.4125, 0.3053, 0.0829], ["Sm", 0.5534, 0.9505, 0.4152], ["Y", 0.6145, 0.766, 0.9899], ["O", 0.8136, 0.379, 0.9183], ["O", 0.21, 0.7508, 0.5891], ["Y", 0.3309, 0.1434, 0.328], ["O", 0.4766, 0.6307, 0.6435], ["Sm", 0.0582, 0.9318, 0.2623], ["Y", 0.3515, 0.6389, 0.5031], ["O", 0.228, 0.9897, 0.3339], ["Sm", 0.8748, 0.7028, 0.8078], ["O", 0.9072, 0.3594, 0.1911], ["Sm", 0.4052, 0.5203, 0.7915], ["Sm", 0.1544, 0.091, 0.0123], ["O", 0.0741, 0.8073, 0.831], ["O", 0.2632, 0.5069, 0.6454], ["Sm", 0.7057, 0.0022, 0.7523], ["O", 0.0154, 0.106, 0.1461], ["Sm", 0.8275, 0.762, 0.1913], ["Y", 0.6606, 0.2873, 0.8455], ["Sm", 0.5891, 0.0784, 0.129], ["Sm", 0.0932, 0.2924, 0.1936], ["Sm", 0.1518, 0.6518, 0.7421], ["O", 0.2792, 0.5126, 0.3852], ["O", 0.4785, 0.231, 0.2491], ["O", 0.7037, 0.9058, 0.0821], ["O", 0.3411, 0.4151, 0.9469], ["Sm", 0.45, 0.2312, 0.6156], ["O", 0.9295, 0.8331, 0.6009], ["O", 0.1302, 0.2514, 0.3817], ["Y", 0.1136, 0.7629, 0.0119], ["O", 0.7246, 0.6315, 0.7068], ["O", 0.7696, 0.5234, 0.4769], ["O", 0.5406, 0.2082, 0.9869], ["O", 0.3376, 0.2914, 0.4672], ["Sm", 0.9032, 0.4524, 0.5983], ["O", 0.8751, 0.2965, 0.4407], ["O", 0.9688, 0.8587, 0.0974], ["O", 0.18, 0.4539, 0.1425], ["O", 0.9693, 0.6071, 0.1915], ["Y", 0.3302, 0.8481, 0.2286], ["O", 0.0324, 0.5236, 0.4297], ["O", 0.9501, 0.0452, 0.3807], ["Y", 0.4539, 0.3944, 0.3559], ["O", 0.658, 0.8987, 0.5851], ["O", 0.9282, 0.808, 0.3547], ["O", 0.163, 0.7699, 0.3594], ["O", 0.041, 0.3119, 0.6403], ["O", 0.864, 0.0744, 0.619]]}, "run_times": ["r²SCAN and HSE06 on the channel's crystal in our DFT code (4 atoms): 11 s on 16 vCPUs (Intel Xeon).", "melt, quench and vibrations of the glass with PET-MAD, 6 runs (95 atoms): 977 to 1,296 s each on 4 vCPUs (AMD EPYC, Intel Xeon).", "r²SCAN relaxation of the glass in our DFT code, 6 runs (95 atoms): 99 to 874 s each on 16 vCPUs (AMD EPYC, Intel Xeon).", "levels of the glass in our DFT code, once with HSE06 and twice with dielectric-dependent PBE0, 6 runs (95 atoms): 330 to 660 s each on 16 vCPUs (Intel Xeon).", "melt and quench of the insulator on the channel with PET-MAD, 10 runs (277 atoms): 821 to 1,346 s each on 16 vCPUs (AMD EPYC).", "r²SCAN relaxation of the stack in our DFT code, 10 runs (367 atoms): 501 to 1,569 s each on 16 vCPUs (AMD EPYC, Intel Xeon)."]}